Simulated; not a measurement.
{"series": "The residual resistivity of Al3Sc (L12) with Cl on sites of Al", "what_changes": "their number", "about": "These values are gathered from the members' own records, and the series may have further members that aren't given here. A pair of members is compared in the methods that have both. The methods disagree on it if two put it in opposite orders, each by more than any stated margin, and it's otherwise too close to tell if one is within that margin. Signs are counted likewise. A percentage is null where the mean size is within the margin. Agreement between methods doesn't show that they're right.", "quantities": [{"quantity": "the residual resistivity, in µΩ·cm", "methods_and_checks": ["The Kubo–Greenwood formula on plane-wave DFT in VASP, with our own extrapolation from an added scattering rate η to none, in three random supercells of about 200 sites, with their atoms at rest after relaxations by a learned potential and then PBEsol. The cells' scatter leaves a value unsure by several per cent or more, in all the methods alike, so close members' order is unsure. We didn't calculate whether a crystal would hold so much disorder. We compared about 680 of our results with about 3 defects for each 100 sites, in PBEsol, with the dilute limit by another method and program, which they needn't match exactly. In hosts with ample carriers, about 530 defects with no spin gave a median of 0.99 times that limit, with four fifths between 0.78 and 1.22 times, and all between 0.3 and 2.5. Another 70 weak scatterers, whose limit is under 5 µΩ·cm, gave 0.8 to 2.3 times, and 34 that were run with spin 0.2 to 1.9. In semimetals and other hosts with few carriers, 46 gave 0.1 to 3.3 times. That leaves out the cases that we call unresolved and ten whose guests lay in another place, and no larger amount was compared. The functionals share these errors, so their spread is no bound on them. This method narrowly passed its lab check on crystals. r²SCAN (or PBEsol, for three with moments) was off by a factor of 1.32 on average, where our limit for passing is 1.35, against the measured residual resistivities of 21 crystals with 2 to 26% of vacancies or solutes. It gave 0.6 to 1.3 times the measured value, but 3.5 times for one nitride whose perfect crystal is unstable. It put in the right order all ten pairs that differ only in amount, and whose measured values differ by over 20%. None had interstitials or exchanged atoms, and none was of NiAl, TiN, Ru, Mo, Rh or Ir."], "members": [{"member": "2.9 for each 100 of all its sites, which is 4% of its Al sites", "r²SCAN": 48.8, "PBEsol": 48.5, "LDA": 48.7}, {"member": "5.8 for each 100 of all its sites, which is 8% of its Al sites", "note": "In the relaxation up to 6 of a cell's atoms on sites moved by over 0.6 Å, so many of its defects may have changed their form, and the name says only how they began.", "r²SCAN": 103.0, "PBEsol": 98.9, "LDA": 98.9}, {"member": "12.0 for each 100 of all its sites, which is 16% of its Al sites", "note": "In the relaxation up to 20 of a cell's atoms on sites moved by over 0.6 Å, so many of its defects may have changed their form, and the name says only how they began.", "r²SCAN": 160.0, "PBEsol": 149.0, "LDA": 149.0}], "agreement": {"margin": 2.0, "all methods": {"on_each_member's_sign": {"agree": 3, "disagree": 0}, "on_each_pair's_order": {"agree": 3, "disagree": 0}}, "PBEsol against r²SCAN": {"on_each_member's_sign": {"agree": 3, "disagree": 0}, "on_each_pair's_order": {"agree": 3, "disagree": 0}, "mean_difference": -5.13, "mean_absolute_difference_as_percent_of_the_mean_size": 4.9, "mean_absolute_difference_in_changes_between_members_as_percent_of_their_mean_size": 9.6}, "LDA against r²SCAN": {"on_each_member's_sign": {"agree": 3, "disagree": 0}, "on_each_pair's_order": {"agree": 3, "disagree": 0}, "mean_difference": -5.07, "mean_absolute_difference_as_percent_of_the_mean_size": 4.9, "mean_absolute_difference_in_changes_between_members_as_percent_of_their_mean_size": 9.8}}}]}